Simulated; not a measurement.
{"formula": "Pd4Cu2Au3", "space_group": "C2/m", "property": "relaxed structure and formation energy", "method": {"name": "r²SCAN", "program": "dft", "known_error": "On alloys and other crystals with few anions or none in our tests, it missed measured formation enthalpies by 0.05 eV per atom and volumes by 1.5% on average. Its competing phases and elements may have used any of our builds. Put on one zero, their energies agreed within 0.13 meV per atom in nine of ten, but about one magnetic run in fifty ended in another state."}, "notes": ["A learned potential took the relaxation's first steps, and DFT finished it. No distortion of lower symmetry was looked for, except any that an order of spins or orbitals brings, so the crystal may be unstable against one.", "The values with spin–orbit coupling rest on a further run, with no atom moved. All the others leave it out.", "The hull is built from a list of measured and predicted phases of these elements, in the same method. Most of those were relaxed by a learned potential and then loosely by DFT, which in a few left the potential's cell as it was.", "In our tests the cohesive energies of 22 transition metals missed by 0.4 eV per atom on average, and a compound carries its elements' errors in proportion.", "The states at the Fermi level are averaged over about 0.1 eV.", "A label such as Pd1 counts that element's sites, in the structure's order.", "The formation energy is relative to fcc Pd (ferromagnetic in r²SCAN, unlike the real metal; the moments lower that metal by about 10 meV per Pd atom), fcc Cu and fcc Au.", "Our list of phases has no other structure of this formula, so none was compared."], "values": {"formation_energy_eV_per_atom": -0.09, "energy_above_hull_meV_per_atom": 35, "cohesive_energy_eV_per_atom": 3.92, "band_gap_eV": 0.0, "states_at_fermi_level_per_eV_per_atom": 0.4, "unenhanced_sommerfeld_coefficient_mJ_per_K2_per_mol_of_atoms": 0.94, "density_g_per_cm3": 14.0, "volume_Å3_per_atom": 15.07, "magnetic_order": "none", "formation_energy_with_spin_orbit_eV_per_atom": -0.098, "band_gap_with_spin_orbit_eV": 0.0, "states_at_fermi_level_with_spin_orbit_per_eV_per_atom": 0.4, "dimensions_of_bonding": 3, "is_polar": false, "nearest_neighbours_Å": {"Pd–Cu": 2.68, "Cu–Au": 2.71}, "neighbours": {"Pd1": "2 Cu at 2.68 Å, 5 Au (1 at 2.77, 2 at 2.78 and 2 at 2.82 Å) and 5 Pd (2 at 2.81, 2 at 2.83 and 1 at 2.96 Å) [cuboctahedron]", "Pd2": "3 Cu (2 at 2.68 and 1 at 2.78 Å), 6 Pd (2 at 2.70, 2 at 2.81 and 2 at 2.83 Å) and 3 Au (1 at 2.74 and 2 at 2.78 Å) [cuboctahedron]", "Cu": "5 Pd (4 at 2.68 and 1 at 2.78 Å), 5 Au (4 at 2.71 and 1 at 2.99 Å) and 2 Cu at 2.83 Å [cuboctahedron]", "Au1": "4 Cu at 2.71 Å, 6 Pd (2 at 2.77 and 4 at 2.78 Å) and 2 Au at 2.83 Å [cuboctahedron]", "Au2": "3 Cu (2 at 2.71 and 1 at 2.99 Å), 5 Pd (1 at 2.74, 2 at 2.78 and 2 at 2.82 Å) and 4 Au (2 at 2.80 and 2 at 2.83 Å) [cuboctahedron]"}, "lowest_mixture_of_other_formulas": [{"formula": "Pd3Cu2Au3", "space_group": "Immm", "share_of_atoms": 0.444, "formation_energy_eV_per_atom": -0.138, "structure_is_from": "OQMD"}, {"formula": "PdAu", "space_group": "I4_1/amd", "share_of_atoms": 0.333, "formation_energy_eV_per_atom": -0.111, "structure_is_from": "our own calculations"}, {"formula": "PdCu", "space_group": "Pm-3m", "share_of_atoms": 0.222, "formation_energy_eV_per_atom": -0.124, "structure_is_from": "the Materials Project"}], "energy_above_that_mixture_meV_per_atom": 35}, "structure": {"cell": {"a": 11.609, "b": 2.834, "c": 8.501, "beta": 104.05}, "sites": [["Pd", "4i", 0.0088, 0, 0.329], ["Pd", "4i", 0.3298, 0, 0.1109], ["Cu", "4i", 0.3334, 0, 0.7851], ["Au", "2a", 0, 0, 0], ["Au", "4i", 0.3307, 0, 0.433]], "relaxed_in": "r²SCAN", "before_relaxation": {"source": "a calculated one from the Alexandria database", "space_group": "C2/m", "cell": {"a": 11.991, "b": 2.843, "c": 8.485, "beta": 103.41}, "sites": [["Pd", "4i", 0.0067, 0, 0.3287], ["Pd", "4i", 0.3298, 0, 0.1103], ["Cu", "4i", 0.3329, 0, 0.7831], ["Au", "2a", 0, 0, 0], ["Au", "4i", 0.3322, 0, 0.4366]]}}, "notes_on_the_results": {"notes": ["No lower state came from starting with parallel or opposed spins."]}, "run_times": {"relaxation_and_ground_state": ["The learned potential PET-MAD, first guess at the structure, which DFT may not use (9 atoms): 18 s on 4 vCPUs (Intel Xeon).", "r²SCAN single point, 9 runs (9 atoms): from 11 s (288 k-points, light settings) to 35 s (240 k-points, spin-polarised, light settings) on 4 vCPUs (AMD EPYC), summing to 3.3 min.", "r²SCAN single point, 3 runs: from 15 s (9 atoms, 750 k-points) to 30 s (18 atoms, 144 k-points, spin-polarised, light settings) on 16 vCPUs (AMD EPYC), summing to 69 s.", "r²SCAN relaxation (9 atoms, 324 k-points, 6 steps): 14 s on 16 vCPUs (AMD EPYC).", "r²SCAN single point with band energies (9 atoms, 400 k-points, bands at 447 k-points): 21 s on 16 vCPUs (AMD EPYC).", "r²SCAN single point with density of states (9 atoms, 144 k-points, 1,152-point k-mesh for the density of states): 11 s on 16 vCPUs (AMD EPYC).", "r²SCAN+SOC single point with density of states (9 atoms, 144 k-points, 1,152-point k-mesh for the density of states): 50 s on 16 vCPUs (AMD EPYC).", "Together these used 59 vCPU-minutes."]}}